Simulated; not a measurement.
{"formula": "Sc4O", "space_group": "Cmce", "property": "phonon-limited electrical resistivity", "method": {"name": "An attempt at harmonic phonons and their coupling to the electrons by linear response in r²SCAN, without spin–orbit coupling, and then at the Boltzmann equation, whose result our own script scales to the converged plasma energy", "program": "dft", "known_error": "In our tests it gave 0.35 to 1.6 times the measured resistivities of 37 compounds, and typically 0.85 times."}, "notes": ["The DFT code relaxed the crystal again in r²SCAN, where its volume is 0.2% larger and its cell's proportions change by 3%. Linear response gave its harmonic phonons and their coupling to the electrons, on a mesh that stands for a supercell 11 Å wide. The electrons' smearing of 0.4 eV, with which the phonons were calculated, can hide a weak charge-density wave. For the sums over the Fermi surface, the phonons and their coupling were interpolated onto a much denser mesh.", "The remaining notes are on the crystal's structure and ground state.", "r²SCAN can give a metal moments that are too large, or that the real one lacks, and can choose the wrong order."], "caution": "Some of these results are doubtful; see the notes after them.", "values": {"resistivity_300K_microohm_cm": null}, "structure": {"cell": {"a": 6.4, "b": 11.4, "c": 5.305}, "sites": [["Sc", "8e", 0.25, 0.0706, 0.25], ["Sc", "8f", 0, 0.1681, 0.7818], ["O", "4a", 0, 0, 0]], "relaxed_in": "r²SCAN", "starting_structure": "a calculated one from the Alexandria database"}, "ground_state": {"method": "r²SCAN", "program": "dft", "energy_above_hull_meV_per_atom": 20, "magnetic_order": "ferromagnetic", "kind_of_order_is_decided_in_this_method": false}, "notes_on_the_results": {"notes": ["No value is given. The ground state has moments, which a run in PBEsol didn't keep, and this calculation is of the crystal without them.", "The run's numbers follow all the same. They may be far off.", "By the Boltzmann equation, phonons give a perfect crystal 105 μΩ cm at 300 K, as the inverse of its mean conductivity. It is 202 along a, 157 along b and 58.4 along c.", "Carriers, in r²SCAN: a plasma energy of 2.76 eV, 1.94 states per eV per atom at the Fermi level, and a root mean square speed of 0.17 × 10⁶ m/s. The plasma energy is a root mean square over directions. It is 1.92 along a, 2.33 along b and 3.72 along c. The density of states is averaged over much less than 0.1 eV, and a mean over that range differs from it.", "Scattering: λ = 0.73, and λ_tr = 0.78 with each collision counted by how much it turns the current. Half of λ_tr comes from phonons under 21.0 meV. The lifetime, by Drude's formula, is 6.08 fs.", "In μΩ cm, the resistivity is 1207 λ_tr over the square of the plasma energy in eV, times 0.93 for how fully 300 K excites the phonons, and times 0.92 for the rest: the current favours the states that scatter least, and the bands change within kT of the Fermi level. With only the temperature and the phonons' excitation changed, as in Ziman's formula, it rises by 0.377% per K at 300 K, and falls to 13.5 μΩ cm at 77 K, where that formula errs high. Half of the resistivity at 77 K comes from phonons under 17.8 meV.", "The mean free path, weighted by the current, is 1.33 nm. That is so short that a real crystal's resistivity would begin to saturate, below this value. A square wire 8 nm wide along c, the best of three directions at right angles, would have 63.4 μΩ cm, if its walls scatter every electron diffusely. Wires in other directions may differ: in our two tests on cubic metals, they gave up to 7% more in NiAl, and about twice as much in ReO₃.", "By Drude's formula, the resistivity is scaled from the plasma energy on the Fermi surface's mesh to the converged one. The mean free path isn't scaled, and its change with the mesh isn't given. With an eighth of the points on the mesh for the Fermi surface, the resistivity comes out within 1%, and the wire's differs by under 1%. The full mesh's density of states is within 3% of the converged one. The phonons' own mesh wasn't refined. The phonons were calculated directly at none of the wavevectors that would double the primitive cell, so an instability there could be missed.", "The Fermi level lies on a narrow peak, where the density of states is 31% above its mean over about 0.2 eV either way. The smeared phonons don't feel that peak, and scattering would wash it out, so λ may be too high. Spin fluctuations are left out, and if they are strong here they would add to the resistivity.", "The remaining notes are on the crystal's structure and ground state.", "The magnetic order is undecided, since the lowest states are too close to rank with confidence."]}, "run_times": {"this_property": ["r²SCAN single point, 2 runs (10 atoms): 7 s (48 k-points) and 26 s (504 k-points) on 4 vCPUs (Intel Xeon).", "r²SCAN relaxation (10 atoms, 192 k-points, 7 steps): 6 s on 16 vCPUs (AMD EPYC).", "r²SCAN DFPT electron–phonon coupling with its ground state, Boltzmann resistivity and Eliashberg equations (10 atoms, 243 k-points, 9-point q-mesh, 4,608-point fine k- and q-mesh): 46 min on 60 vCPUs (Intel Xeon).", "Together these used 46 vCPU-hours."]}}